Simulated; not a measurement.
{"formula": "Zr2GaAl3", "space_group": "R-3m", "property": "Bader charges", "method": {"name": "r²SCAN, with Bader's analysis of the density", "program": "our DFT code", "known_error": "In our tests on over 100 crystals, our DFT code's and VASP's mean charges of an element differed by 0.01 e in the median, and by about 0.3 e at most, in perchlorates, where our DFT code's match a calculation with all the electrons."}, "notes": ["A Bader charge is not an oxidation state: in a salt it's usually smaller, and in an alloy it also counts how the atoms share the space.", "Our own script averages the atoms' charges, and gives any maximum of the density on a bond between two like atoms of a non-metal or metalloid to those atoms.", "Electrons between the atoms, as in an electride, count as an atom's unless the density has a maximum there."], "structure": {"cell": {"a": 5.292, "c": 12.879}, "sites": [["Zr", "6c", 0, 0, 0.3761], ["Ga", "3a", 0, 0, 0], ["Al", "9d", 0.5, 0, 0.5]], "relaxed_in": "r²SCAN", "starting_structure": "a calculated one from the Alexandria database"}, "values": {"mean_charges_e": {"Zr": 0.95, "Ga": -1.74, "Al": -0.05}, "mean_basin_volumes_Å3": {"Zr": 17.4, "Ga": 22.7, "Al": 15.6}}, "ground_state": {"method": "r²SCAN", "program": "our DFT code", "energy_above_hull_meV_per_atom": 12, "magnetic_order": "none"}, "run_times": {"this_property": ["Our DFT code, r²SCAN single point with Bader charges (6 atoms, 1,024 k-points): 15 s on 4 vCPUs (AMD EPYC)."]}}